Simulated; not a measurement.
{"formula": "NiIr4", "space_group": "R-3m", "property": "electric field gradients and quadrupole couplings", "method": {"name": "r²SCAN", "program": "our DFT code", "known_error": "These runs use our DFT code's usual PAW data, as the ground state did."}, "notes": ["The gradients are for atoms at rest. Vzz is the tensor's principal value of largest size. A coupling is the size of eQVzz/h, for the isotope's tabulated quadrupole moment Q (Stone, IAEA, INDC(NDS)-0833, 2021). A site's number counts its element's sites in the structure's order.", "Spin–orbit coupling is left out, which can move the gradients at and beside Ir. In our tests it moved some heavy elements' by next to nothing, and Bi's in Bi₂Se₃ by over half.", "The gradients are those of the magnetic state, whose order, uneven filling of the orbitals or slight distortion can give a site a gradient or an asymmetry that the structure's symmetry forbids. Where it makes a site's atoms differ, the largest is given. An NQR line leaves out the hyperfine field of that order, which would split it.", "The remaining notes are on the crystal's structure and ground state.", "Another structure of this formula, one from Alexandria in space group I4/m, lies 12 meV per atom below the crystal.", "r²SCAN can give a metal moments that are too large, or that the real one lacks, and can choose the wrong order."], "caution": "Some of these results are doubtful; see the notes after them.", "structure": {"cell": {"a": 2.699, "c": 32.373}, "sites": [["Ni", "3a", 0, 0, 0], ["Ir", "6c", 0, 0, 0.201], ["Ir", "6c", 0, 0, 0.3969]], "relaxed_in": "r²SCAN", "starting_structure": "a calculated one from the Alexandria database"}, "values": {"sites": {"Ni": {"Vzz_1e21_V_per_m2": 0.5, "asymmetry": 0.0, "isotope": "61Ni", "quadrupole_coupling_size_MHz": 1.97, "highest_NQR_line_MHz": 0.985}, "Ir1": {"Vzz_1e21_V_per_m2": 1.86, "asymmetry": 0.0, "Vzz_axis": "along c", "isotope": "191Ir", "quadrupole_coupling_size_MHz": 36.8, "highest_NQR_line_MHz": 18.4}, "Ir2": {"Vzz_1e21_V_per_m2": 1.39, "asymmetry": 0.0, "Vzz_axis": "along c", "isotope": "191Ir", "quadrupole_coupling_size_MHz": 27.5, "highest_NQR_line_MHz": 13.7}}}, "ground_state": {"method": "r²SCAN", "program": "our DFT code", "energy_above_hull_meV_per_atom": 28, "magnetic_order": "ferromagnetic", "kind_of_order_is_decided_in_this_method": false}, "notes_on_the_results": {"notes": ["At Ir1, a coarser mesh of k-points changes the gradient by 8%.", "By Löwdin's projections in our DFT code, Ir1's d orbitals hold 7.86 electrons, and dxy + dx²−y² − (dxz + dyz)/2 − dz² is +0.01, with z along the axis of Vzz; Ir2's d orbitals hold 7.91 electrons, and dxy + dx²−y² − (dxz + dyz)/2 − dz² is −0.10, with z along the axis of Vzz. These counts move charge from anions to cations, so they compare only between sites with like neighbours, and to about 0.03 electron. A positive imbalance makes Vzz more positive, but uneven p orbitals, which aren't counted, often outweigh it.", "The gradient at Ir1 and Ir2 is less sure than the known error says.", "The gradient at Ni is less sure than the known error says. In our repeats of gradients over 0.3 × 10²¹ V/m² that passed our other checks, our DFT code's and VASP's sizes differed by over a quarter at 17 of 48 sites of Ni, against 4% of the sites of most other elements.", "At Ni, a coarser mesh of k-points may change the gradient by up to a quarter, or by 0.04 × 10²¹ V/m² where it is small.", "The remaining notes are on the crystal's structure and ground state.", "The magnetic order is undecided, since the lowest states are too close to rank with confidence."]}, "run_times": {"this_property": ["Our DFT code, r²SCAN single point with electric field gradients (5 atoms, 6,534 k-points, spin-polarised): 87 s on 16 vCPUs (Intel Xeon).", "Our DFT code, r²SCAN single point with electric field gradients on a coarser k-mesh as a check, 2 runs (5 atoms, 3,125 k-points, spin-polarised): 67 s to 3.5 min each on 4 vCPUs (Intel Xeon).", "Our DFT code, r²SCAN search for the lowest filling of the orbitals with electric field gradients on a coarser k-mesh as a check (5 atoms, 3,125 k-points, spin-polarised): 7.2 min on 4 vCPUs (Intel Xeon).", "Our DFT code, r²SCAN single point (5 atoms, 1,568 k-points, spin-polarised): 60 s on 4 vCPUs (AMD EPYC).", "Together these used 74 vCPU-minutes."]}}